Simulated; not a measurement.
{"formula": "CaRh2Cu4", "space_group": "I4/mmm", "property": "magnetic moments under pressure", "method": {"name": "r²SCAN, from cells of slightly less and more volume with the shape and atoms relaxed, at 0 K", "program": "dft", "known_error": "In our tests of r²SCAN on three strongly magnetic metals, the net moment's fall with pressure was within 12% of the measured one in two of them, but three times too small in YFe₂, and in 29 crystals whose d ln m/d ln V was 1 or more, another meta-GGA found no magnetic order in half, and typically differed by a factor of two in the rest."}, "notes": ["The remaining notes are on the crystal's structure and ground state.", "r²SCAN can give a metal moments that are too large, or that the real one lacks, and can choose the wrong order."], "caution": "The crystal's structure or ground state is in some doubt; see the notes after the results.", "values": {"log_moment_slope_with_log_volume": 1.7, "hydrostatic_bulk_modulus_GPa": 138}, "structure": {"cell": {"a": 6.349, "c": 5.06}, "sites": [["Ca", "2a", 0, 0, 0], ["Rh", "4d", 0, 0.5, 0.25], ["Cu", "8h", 0.3057, 0.3057, 0]], "relaxed_in": "r²SCAN", "starting_structure": "a calculated one from the Alexandria database"}, "ground_state": {"method": "r²SCAN", "program": "dft", "energy_above_hull_meV_per_atom": 80, "magnetic_order": "ferromagnetic"}, "notes_on_the_results": {"notes": ["With 2% less and more volume (steps of 0.02 in ln V), and the shape and atoms relaxed, in the same magnetic order, the pressure changes by +2.89 and −2.62 GPa, which is a bulk modulus of 138 GPa. Each 1% of volume changes a by 0.37% and c by 0.26%.", "The integral of the spin density's size, which is 0.20 μB per atom, changes by −3.42% when squeezed and by +3.37% when stretched, so d ln m/d ln V is 1.70. The net moment changes by −0.033 and +0.033 μB per formula unit.", "The remaining notes are on the crystal's structure and ground state.", "The ground state leaves out spin–orbit coupling, which is strong on Rh, and can change or remove the moments, and with them the order and any gap."]}, "run_times": {"this_property": ["r²SCAN relaxation in a fixed cell, 5 runs (7 atoms, 864 k-points, spin-polarised): from 10 s (3 steps) to 16 s (1 step) on 16 vCPUs, summing to 68 s."]}}